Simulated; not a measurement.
{"subject": "Diffusion of W along the Σ5 (210)[001] symmetric tilt boundary of Cu (fcc)", "series": ["Solutes and the host's own atoms diffusing along the Σ5 (210)[001] symmetric tilt boundary of Cu (fcc), in which the moving element changes", "Diffusion of W along grain boundaries of Cu (fcc), in which the boundary changes", "Diffusion of W along the Σ5 (210)[001] symmetric tilt boundary of metals, in which the host changes"], "method": "Plane-wave PAW r²SCAN, at a cutoff of 450 eV, with no spin–orbit coupling, zero-point energy, tunnelling or entropy. The periodic cell has 180 sites and one defect, 8.8 Å from its images. Its size is fixed, as are the atoms at its second boundary, 12.3 Å away. The perfect crystal's cell has 108 sites, and meshes that are about as dense. A learned potential proposed the defect's forms and the hops between them, some of several atoms at once, within about 4.5 Å of the boundary. An optimiser of ours then relaxed on r²SCAN's forces the forms that might be lowest, and the forms and saddles of the lowest routes, aiming at 0.03 eV/Å, on 4 k-points and with a Gaussian smearing of 0.25 eV. It passed by those of the host's hops that the potential, corrected by the case's DFT results, put about 0.3 eV or more under their route's top. Hops in which atoms pass from site to site in a ring round the cell were left out. Each relaxed hop was traced from end to end, in steps that move no atom by more than about 1 Å, so a short one may have no points but its ends and its top. No frequencies were calculated. Each energy is a single point on 27 k-points, with a search for lower electronic states, extrapolated from a smearing of 0.15 eV. There the program solves a few k-points and interpolates to the rest, and the search's trials take a coarser mesh. The other methods are such single points on r²SCAN's deciding structures, on 27 k-points, scaled to their own volume of Cu: PBEsol (360 eV, lengths × 0.9964) and RPBE (360 eV, lengths × 1.0269). Lengths, charges and moments are r²SCAN's. A route is a chain of hops that carries W on without end, at least partly along the named direction, and its migration barrier is its highest point over that defect's lowest form. A guest and its vacancy or extra atom travel together, within about half the cell's width, so routes on which they part are left out. Each activation energy counts from the lowest state in its own cell, so where the boundary binds the mover it can have a higher one than the crystal and still carry more. An activation energy adds the cost of forming that defect from the lowest state of W in the same cell, with the host's atoms taken from or given to the perfect crystal.", "known_errors": "In random cases without a gap, a second search, twice as hard and on another potential, changed the easiest direction's value by 0.03 eV on average (2% of the mean value), and by over 0.1 eV in 4 of 32, and the other direction's by 0.02 eV on average (1% of the mean value), and by over 0.1 eV in 3 of 32. In tests, mostly of metals' grain boundaries, a new search in a cell of about twice the area changed the easiest direction's value by 0.15 eV on average (8% of the mean value), and by over 0.1 eV in 7 of 12, and the other direction's by 0.13 eV on average (6% of the mean value), and by over 0.1 eV in 3 of 11. One ordered boundary or interface at 0 K isn't a real one, which is more disordered and has many routes.", "lab_check": "This sort missed its lab check, of activation energies in metals. Differences between guests in one metal were off by 0.41 eV, or 148% of their measured size. Differences between metals' self-diffusion were off by 0.50 eV, or 54% of their measured size. Most guests' measurements are of the triple product, which includes segregation, and were compared with the route's top over the guest in the perfect crystal. The median of three of our higher-energy boundaries stood for a polycrystal. Each was taken in its easiest direction, though a real polycrystal needs the harder ones too.", "clean_boundary": {"method": "r²SCAN", "crystal": "fcc", "sigma": 5, "disorientation_deg": 36.87, "energy_J_m2": 0.999, "excess_volume_A": 0.35, "work_of_separation_J_m2": 2.86, "roomiest_hole_radius_A": 2.02, "roomiest_hole_radius_in_the_bulk_A": 1.79, "repeat_in_coincidence_cells": 1, "found_by": "A search of 1,082 trials on interatomic potentials, ranked by the learned PET-MAD, varied the grains' slide, the boundary's number of atoms and its repeat, at the crystal's composition. r²SCAN relaxed the lowest candidates, and this is the lowest of those that ended soundly, or the simplest that ties with it."}, "doubts": ["Some of these results are doubtful; see the notes after them."], "in_the_perfect_crystal": [{"defect": "W on a site", "searched": {"PET-MAD": {"starts": 5, "forms": 1}, "r²SCAN": {"forms": 1}}, "forms": [{"form": "A", "W": {"neighbours_A": {"Cu": [2.57, 2.57, 2.57, 2.57, 2.57, 2.57, 2.57, 2.57, 2.57, 2.57, 2.57, 2.57]}, "next_atom_beyond_those_A": 3.58, "Voronoi_volume_A3": 12.0, "from_the_nearest_Cu_site_A": 0.0, "Bader_charge_e": 0.57, "moment_muB": 0.0}, "over_the_lowest_form_eV": {"r²SCAN": 0.0}}], "lowest_form_over_the_lowest_state_of_W_here_eV": {"r²SCAN": 0.0, "PBEsol": 0.0, "RPBE": 0.0}}, {"defect": "W in place of Cu, with one Cu vacancy", "searched": {"PET-MAD": {"starts": 20, "forms": 5, "paths": 8}, "r²SCAN": {"forms": 5, "paths": 1}}, "forms": [{"form": "A", "W": {"neighbours_A": {"Cu": [2.56, 2.56, 2.57, 2.57, 2.57, 2.57, 2.57, 2.57, 2.57, 2.57, 2.58, 2.58]}, "next_atom_beyond_those_A": 3.56, "Voronoi_volume_A3": 12.0, "from_the_nearest_Cu_site_A": 0.02, "Bader_charge_e": 0.58, "moment_muB": 0.0}, "emptiest_Cu_site_before_it_was_emptied": {"neighbours_A": {"Cu": [2.53, 2.53, 2.53, 2.53, 2.53, 2.53, 2.53, 2.53, 2.53, 2.53, 2.53, 2.53]}, "next_atom_beyond_those_A": 3.58, "Voronoi_volume_A3": 11.4}, "nearest_atom_to_that_site_now_A": 2.47, "W_to_that_A": 4.36, "over_the_lowest_form_eV": {"r²SCAN": 0.0}}, {"form": "B", "W": {"neighbours_A": {"Cu": [2.56, 2.56, 2.56, 2.56, 2.56, 2.56, 2.56, 2.57, 2.57, 2.57, 2.57, 2.57]}, "next_atom_beyond_those_A": 3.57, "Voronoi_volume_A3": 11.9, "from_the_nearest_Cu_site_A": 0.0, "Bader_charge_e": 0.56, "moment_muB": 0.0}, "emptiest_Cu_site_before_it_was_emptied": {"neighbours_A": {"Cu": [2.53, 2.53, 2.53, 2.53, 2.53, 2.53, 2.53, 2.53, 2.53, 2.53, 2.53, 2.53]}, "next_atom_beyond_those_A": 3.58, "Voronoi_volume_A3": 11.4}, "nearest_atom_to_that_site_now_A": 2.49, "W_to_that_A": 3.57, "over_the_lowest_form_eV": {"r²SCAN": 0.04}}, {"form": "C", "W": {"neighbours_A": {"Cu": [2.56, 2.56, 2.56, 2.56, 2.57, 2.57, 2.57, 2.57, 2.57, 2.57, 2.58, 2.6]}, "next_atom_beyond_those_A": 3.57, "Voronoi_volume_A3": 12.0, "from_the_nearest_Cu_site_A": 0.02, "Bader_charge_e": 0.58, "moment_muB": 0.0}, "emptiest_Cu_site_before_it_was_emptied": {"neighbours_A": {"Cu": [2.53, 2.53, 2.53, 2.53, 2.53, 2.53, 2.53, 2.53, 2.53, 2.53, 2.53, 2.53]}, "next_atom_beyond_those_A": 3.58, "Voronoi_volume_A3": 11.4}, "nearest_atom_to_that_site_now_A": 2.44, "W_to_that_A": 5.04, "over_the_lowest_form_eV": {"r²SCAN": 0.07}}, {"form": "D", "W": {"neighbours_A": {"Cu": [2.53, 2.53, 2.53, 2.53, 2.56, 2.56, 2.6, 2.6, 2.6, 2.6, 2.61]}, "next_atom_beyond_those_A": 3.46, "Voronoi_volume_A3": 13.0, "from_the_nearest_Cu_site_A": 0.1, "Bader_charge_e": 0.59, "moment_muB": 0.0}, "emptiest_Cu_site_before_it_was_emptied": {"neighbours_A": {"Cu": [2.53, 2.53, 2.53, 2.53, 2.53, 2.53, 2.53, 2.53, 2.53, 2.53, 2.53, 2.53]}, "next_atom_beyond_those_A": 3.58, "Voronoi_volume_A3": 11.4}, "nearest_atom_to_that_site_now_A": 2.43, "W_to_that_A": 2.43, "over_the_lowest_form_eV": {"r²SCAN": 0.11}}], "lowest_form_over_the_lowest_state_of_W_here_eV": {"r²SCAN": 1.12, "PBEsol": 1.21, "RPBE": 0.97}, "main_hops": [{"hop": 1, "between_forms": ["D", "D"], "atoms_that_move_A": [["W", 2.33]], "W_at_the_top": {"neighbours_A": {"Cu": [2.42, 2.43, 2.43, 2.43, 2.72, 2.72, 2.73, 2.73]}, "next_atom_beyond_those_A": 3.27, "Voronoi_volume_A3": 14.8, "Bader_charge_e": 0.61, "moment_muB": 0.36}, "top_over_its_two_ends_eV": {"r²SCAN": [1.05, 1.05]}, "top_over_the_lowest_form_eV": {"r²SCAN": 1.15}}], "lowest_route_in_any_direction": {"hops_in_a_repeat": 5, "repeat_A": 2.53, "highest_hop": 1, "migration_barrier_eV": {"r²SCAN": 1.15, "PBEsol": 1.14, "RPBE": 1.14}}}, {"defect": "W as an interstitial, or on a site beside an interstitial Cu atom", "not_calculated": "The learned potential put this defect's forms, and any routes that it found, over 1 eV above another's."}], "at_the_boundary": [{"defect": "W on a site", "searched": {"PET-MAD": {"starts": 22, "forms": 6}, "r²SCAN": {"forms": 5}}, "forms": [{"form": "A", "W": {"height_A": 0.0, "neighbours_A": {"Cu": [2.62, 2.62, 2.63, 2.63, 2.66, 2.66, 2.66, 2.66, 2.68, 2.68, 2.7, 2.7]}, "next_atom_beyond_those_A": 3.49, "Voronoi_volume_A3": 13.8, "from_the_nearest_Cu_site_A": 0.0, "Bader_charge_e": 0.62, "moment_muB": 0.0}, "over_the_lowest_form_eV": {"r²SCAN": 0.0}}, {"form": "B", "W": {"height_A": 1.48, "neighbours_A": {"Cu": [2.51, 2.51, 2.55, 2.61, 2.62, 2.62, 2.64, 2.65, 2.71, 2.72, 2.76]}, "next_atom_beyond_those_A": 3.11, "Voronoi_volume_A3": 13.4, "from_the_nearest_Cu_site_A": 0.25, "Bader_charge_e": 0.62, "moment_muB": 0.0}, "over_the_lowest_form_eV": {"r²SCAN": 0.06}}], "lowest_form_over_the_lowest_state_of_W_here_eV": {"r²SCAN": 0.0, "PBEsol": 0.0, "RPBE": 0.0}}, {"defect": "W in place of Cu, with one Cu vacancy", "searched": {"PET-MAD": {"starts": 219, "forms": 168, "paths": 163}, "r²SCAN": {"forms": 24, "paths": 11, "further_tops_looked_at": 5}}, "forms": [{"form": "A", "W": {"height_A": 1.25, "neighbours_A": {"Cu": [2.54, 2.59, 2.6, 2.62, 2.63, 2.66, 2.67, 2.7, 2.86, 2.88, 2.95, 2.98, 2.98, 3.09, 3.22]}, "next_atom_beyond_those_A": 3.74, "Voronoi_volume_A3": 14.1, "from_the_nearest_Cu_site_A": 0.55, "Bader_charge_e": 0.63, "moment_muB": 0.0}, "emptiest_Cu_site_before_it_was_emptied": {"height_A": 1.13, "neighbours_A": {"Cu": [2.27, 2.4, 2.44, 2.44, 2.45, 2.45, 2.47, 2.62, 2.62, 2.7]}, "next_atom_beyond_those_A": 3.44, "Voronoi_volume_A3": 11.8}, "nearest_atom_to_that_site_now_A": 1.75, "W_to_that_A": 2.06, "over_the_lowest_form_eV": {"r²SCAN": 0.0}}, {"form": "B", "W": {"height_A": 1.26, "neighbours_A": {"Cu": [2.53, 2.58, 2.6, 2.62, 2.62, 2.66, 2.67, 2.68, 2.87, 2.89, 2.97, 2.98, 3.02, 3.08, 3.24]}, "next_atom_beyond_those_A": 3.74, "Voronoi_volume_A3": 14.0, "from_the_nearest_Cu_site_A": 0.56, "Bader_charge_e": 0.62, "moment_muB": 0.0}, "emptiest_Cu_site_before_it_was_emptied": {"height_A": 1.13, "neighbours_A": {"Cu": [2.27, 2.4, 2.44, 2.44, 2.45, 2.45, 2.47, 2.62, 2.62, 2.7]}, "next_atom_beyond_those_A": 3.44, "Voronoi_volume_A3": 11.8}, "nearest_atom_to_that_site_now_A": 1.74, "W_to_that_A": 2.03, "over_the_lowest_form_eV": {"r²SCAN": 0.01}}, {"form": "C", "W": {"height_A": 1.21, "neighbours_A": {"Cu": [2.61, 2.62, 2.65, 2.66, 2.68, 2.7, 2.71, 2.75, 2.79, 2.8, 2.82, 2.92, 2.95, 3.05, 3.08, 3.16]}, "next_atom_beyond_those_A": 3.82, "Voronoi_volume_A3": 14.0, "from_the_nearest_Cu_site_A": 0.58, "Bader_charge_e": 0.63, "moment_muB": 0.0}, "emptiest_Cu_site_before_it_was_emptied": {"height_A": 1.67, "neighbours_A": {"Cu": [2.45, 2.45, 2.47, 2.53, 2.53, 2.59, 2.6, 2.6, 2.6, 2.61, 2.61]}, "next_atom_beyond_those_A": 3.34, "Voronoi_volume_A3": 12.5}, "nearest_atom_to_that_site_now_A": 1.28, "W_to_that_A": 3.75, "host_atoms_well_off_their_sites": 5, "over_the_lowest_form_eV": {"r²SCAN": 0.03}}, {"form": "D", "W": {"height_A": 0.02, "neighbours_A": {"Cu": [2.59, 2.6, 2.7, 2.7, 2.71, 2.72, 2.72, 2.76, 2.77, 2.97, 3.0, 3.0, 3.03, 3.27, 3.31]}, "next_atom_beyond_those_A": 3.75, "Voronoi_volume_A3": 14.8, "from_the_nearest_Cu_site_A": 1.12, "Bader_charge_e": 0.59, "moment_muB": -0.0}, "emptiest_Cu_site_before_it_was_emptied": {"height_A": 1.13, "neighbours_A": {"Cu": [2.27, 2.4, 2.44, 2.44, 2.45, 2.45, 2.47, 2.62, 2.62, 2.7]}, "next_atom_beyond_those_A": 3.44, "Voronoi_volume_A3": 11.8}, "nearest_atom_to_that_site_now_A": 1.15, "W_to_that_A": 1.15, "over_the_lowest_form_eV": {"r²SCAN": 0.04}}, {"form": "E", "W": {"height_A": 1.23, "neighbours_A": {"Cu": [2.54, 2.56, 2.57, 2.62, 2.62, 2.71, 2.71, 2.77, 2.84, 2.86, 2.96, 2.99, 3.05, 3.1]}, "next_atom_beyond_those_A": 3.37, "Voronoi_volume_A3": 14.3, "from_the_nearest_Cu_site_A": 0.54, "Bader_charge_e": 0.65, "moment_muB": 0.0}, "emptiest_Cu_site_before_it_was_emptied": {"height_A": 1.13, "neighbours_A": {"Cu": [2.27, 2.4, 2.44, 2.44, 2.45, 2.45, 2.47, 2.62, 2.62, 2.7]}, "next_atom_beyond_those_A": 3.44, "Voronoi_volume_A3": 11.8}, "nearest_atom_to_that_site_now_A": 1.67, "W_to_that_A": 2.7, "host_atoms_well_off_their_sites": 1, "over_the_lowest_form_eV": {"r²SCAN": 0.11}}, {"form": "F", "W": {"height_A": 0.85, "neighbours_A": {"Cu": [2.38, 2.52, 2.52, 2.58, 2.59, 2.6, 2.63, 2.63, 2.69, 2.69, 2.8, 2.87]}, "next_atom_beyond_those_A": 3.49, "Voronoi_volume_A3": 12.7, "from_the_nearest_Cu_site_A": 0.41, "Bader_charge_e": 0.58, "moment_muB": 0.0}, "emptiest_Cu_site_before_it_was_emptied": {"height_A": 1.13, "neighbours_A": {"Cu": [2.27, 2.4, 2.44, 2.44, 2.45, 2.45, 2.47, 2.62, 2.62, 2.7]}, "next_atom_beyond_those_A": 3.44, "Voronoi_volume_A3": 11.8}, "nearest_atom_to_that_site_now_A": 1.83, "W_to_that_A": 4.56, "over_the_lowest_form_eV": {"r²SCAN": 0.51}}, {"form": "G", "W": {"height_A": 1.27, "neighbours_A": {"Cu": [2.42, 2.43, 2.59, 2.62, 2.63, 2.66, 2.67, 2.68, 2.72, 2.78, 2.78, 2.97]}, "next_atom_beyond_those_A": 3.35, "Voronoi_volume_A3": 13.3, "from_the_nearest_Cu_site_A": 0.61, "Bader_charge_e": 0.6, "moment_muB": 0.0}, "emptiest_Cu_site_before_it_was_emptied": {"height_A": 1.13, "neighbours_A": {"Cu": [2.27, 2.4, 2.44, 2.44, 2.45, 2.45, 2.47, 2.62, 2.62, 2.7]}, "next_atom_beyond_those_A": 3.44, "Voronoi_volume_A3": 11.8}, "nearest_atom_to_that_site_now_A": 1.26, "W_to_that_A": 3.83, "host_atoms_well_off_their_sites": 4, "over_the_lowest_form_eV": {"r²SCAN": 0.59}}, {"form": "H", "W": {"height_A": 1.0, "neighbours_A": {"Cu": [2.35, 2.5, 2.52, 2.52, 2.53, 2.54, 2.6, 2.61, 2.61, 2.66]}, "next_atom_beyond_those_A": 3.44, "Voronoi_volume_A3": 12.8, "from_the_nearest_Cu_site_A": 0.16, "Bader_charge_e": 0.57, "moment_muB": 0.0}, "emptiest_Cu_site_before_it_was_emptied": {"height_A": 1.13, "neighbours_A": {"Cu": [2.27, 2.4, 2.44, 2.44, 2.45, 2.45, 2.47, 2.62, 2.62, 2.7]}, "next_atom_beyond_those_A": 3.44, "Voronoi_volume_A3": 11.8}, "nearest_atom_to_that_site_now_A": 1.7, "W_to_that_A": 4.48, "over_the_lowest_form_eV": {"r²SCAN": 0.72}}], "lowest_form_over_the_lowest_state_of_W_here_eV": {"r²SCAN": 0.31, "PBEsol": 0.3, "RPBE": 0.28}, "main_hops": [{"hop": 1, "between_forms": ["one that isn't listed", "one that isn't listed"], "atoms_that_move_A": [["Cu", 1.51], ["Cu", 1.51], ["Cu", 0.97], ["Cu", 0.8]], "Cu_at_the_top": {"height_A": 1.57, "neighbours_A": {"Cu": [2.36, 2.42, 2.5, 2.5, 2.5, 2.62, 2.65, 2.67, 2.68, 2.69, 2.79, 3.07]}, "next_atom_beyond_those_A": 3.39, "Voronoi_volume_A3": 12.5, "Bader_charge_e": 0.05, "moment_muB": 0.0}, "top_over_the_lowest_form_eV": {"r²SCAN": 0.68}}, {"hop": 2, "between_forms": ["A", "G"], "atoms_that_move_A": [["W", 1.46], ["Cu", 1.15], ["Cu", 1.03], ["Cu", 0.94]], "W_at_the_top": {"height_A": 1.22, "neighbours_A": {"Cu": [2.43, 2.44, 2.51, 2.54, 2.54, 2.58, 2.66, 2.71, 2.76, 2.95, 3.04]}, "next_atom_beyond_those_A": 3.26, "Voronoi_volume_A3": 13.5, "Bader_charge_e": 0.6, "moment_muB": 0.0}, "top_over_its_two_ends_eV": {"r²SCAN": [0.69, 0.1]}, "top_over_the_lowest_form_eV": {"r²SCAN": 0.69}}, {"hop": 3, "between_forms": ["one that isn't listed", "one that isn't listed"], "atoms_that_move_A": [["Cu", 0.97]], "Cu_at_the_top": {"height_A": 1.36, "neighbours_A": {"Cu": [2.35, 2.38, 2.43, 2.43, 2.51, 2.58, 2.72, 2.76, 2.88], "W": [2.58]}, "next_atom_beyond_those_A": 3.18, "Voronoi_volume_A3": 12.7, "Bader_charge_e": -0.07, "moment_muB": 0.0}, "top_over_the_lowest_form_eV": {"r²SCAN": 0.76}}, {"hop": 4, "between_forms": ["G", "F"], "atoms_that_move_A": [["Cu", 1.51], ["Cu", 1.1], ["Cu", 0.96], ["Cu", 0.96], ["Cu", 0.88]], "Cu_at_the_top": {"height_A": 0.58, "neighbours_A": {"Cu": [2.5, 2.51, 2.57, 2.57, 2.62, 2.62, 2.65, 2.65, 2.68, 2.7, 2.75, 2.88]}, "next_atom_beyond_those_A": 3.61, "Voronoi_volume_A3": 13.1, "Bader_charge_e": 0.03, "moment_muB": -0.0}, "top_over_its_two_ends_eV": {"r²SCAN": [0.19, 0.26]}, "top_over_the_lowest_form_eV": {"r²SCAN": 0.77}}, {"hop": 5, "between_forms": ["E", "H"], "atoms_that_move_A": [["W", 2.8], ["Cu", 2.55], ["Cu", 0.98]], "W_at_the_top": {"height_A": 1.18, "neighbours_A": {"Cu": [2.4, 2.43, 2.45, 2.5, 2.53, 2.53, 2.57, 2.7, 2.78, 2.98, 3.0]}, "next_atom_beyond_those_A": 3.46, "Voronoi_volume_A3": 12.9, "Bader_charge_e": 0.53, "moment_muB": 0.0}, "top_over_its_two_ends_eV": {"r²SCAN": [0.95, 0.34]}, "top_over_the_lowest_form_eV": {"r²SCAN": 1.06}}], "lowest_route_along_[001]": {"highest_hop": 4, "migration_barrier_eV": {"r²SCAN": 0.77, "PBEsol": 0.78, "RPBE": 0.59}}, "lowest_route_along_[1-20]": {"highest_hop": 5, "migration_barrier_eV": {"r²SCAN": 1.06, "PBEsol": 1.09, "RPBE": 0.83}}}, {"defect": "W as an interstitial, or on a site beside an interstitial Cu atom", "searched": {"PET-MAD": {"starts": 146, "forms": 53, "paths": 636}, "r²SCAN": {"forms": 10, "paths": 4, "further_tops_looked_at": 11}}, "forms": [{"form": "A", "W": {"height_A": 0.0, "neighbours_A": {"Cu": [2.62, 2.62, 2.63, 2.65, 2.66, 2.7, 2.7, 2.72, 2.72, 2.72, 2.72, 2.78, 2.78]}, "next_atom_beyond_those_A": 3.52, "Voronoi_volume_A3": 13.9, "from_the_nearest_Cu_site_A": 0.08, "Bader_charge_e": 0.66, "moment_muB": 0.0}, "Cu_atom_farthest_off_a_site": {"height_A": 0.0, "neighbours_A": {"Cu": [2.28, 2.28, 2.33, 2.33, 2.35, 2.35, 2.35, 2.58, 2.84, 2.85], "W": [2.62]}, "next_atom_beyond_those_A": 3.64, "Voronoi_volume_A3": 10.4, "from_the_nearest_Cu_site_A": 2.0}, "W_to_that_A": 2.62, "host_atoms_well_off_their_sites": 1, "over_the_lowest_form_eV": {"r²SCAN": 0.0}}, {"form": "B", "W": {"height_A": 0.0, "neighbours_A": {"Cu": [2.62, 2.63, 2.63, 2.65, 2.65, 2.69, 2.69, 2.72, 2.72, 2.73, 2.73, 2.78, 2.78]}, "next_atom_beyond_those_A": 3.54, "Voronoi_volume_A3": 13.9, "from_the_nearest_Cu_site_A": 0.07, "Bader_charge_e": 0.66, "moment_muB": 0.0}, "Cu_atom_farthest_off_a_site": {"height_A": 0.0, "neighbours_A": {"Cu": [2.28, 2.28, 2.33, 2.33, 2.35, 2.35, 2.35, 2.58, 2.84, 2.85], "W": [2.62]}, "next_atom_beyond_those_A": 3.64, "Voronoi_volume_A3": 10.4, "from_the_nearest_Cu_site_A": 2.01}, "W_to_that_A": 2.62, "host_atoms_well_off_their_sites": 1, "over_the_lowest_form_eV": {"r²SCAN": 0.02}}, {"form": "C", "W": {"height_A": 1.53, "neighbours_A": {"Cu": [2.5, 2.53, 2.54, 2.59, 2.6, 2.61, 2.64, 2.65, 2.68, 2.7, 2.72]}, "next_atom_beyond_those_A": 3.13, "Voronoi_volume_A3": 13.3, "from_the_nearest_Cu_site_A": 0.21, "Bader_charge_e": 0.62, "moment_muB": 0.0}, "Cu_atom_farthest_off_a_site": {"height_A": 0.03, "neighbours_A": {"Cu": [2.26, 2.27, 2.34, 2.34, 2.34, 2.35, 2.35, 2.53, 2.55, 2.81, 2.91]}, "next_atom_beyond_those_A": 3.56, "Voronoi_volume_A3": 10.3, "from_the_nearest_Cu_site_A": 1.97}, "W_to_that_A": 3.89, "host_atoms_well_off_their_sites": 1, "over_the_lowest_form_eV": {"r²SCAN": 0.32}}, {"form": "D", "W": {"height_A": 1.11, "neighbours_A": {"Cu": [2.44, 2.5, 2.5, 2.51, 2.56, 2.61, 2.61, 2.63, 2.7, 2.72, 2.79, 2.83]}, "next_atom_beyond_those_A": 3.36, "Voronoi_volume_A3": 12.6, "from_the_nearest_Cu_site_A": 0.35, "Bader_charge_e": 0.58, "moment_muB": 0.0}, "Cu_atom_farthest_off_a_site": {"height_A": 0.28, "neighbours_A": {"Cu": [2.27, 2.34, 2.39, 2.4, 2.5, 2.53, 2.56, 2.56, 2.58, 2.75, 2.98]}, "next_atom_beyond_those_A": 3.3, "Voronoi_volume_A3": 11.6, "from_the_nearest_Cu_site_A": 1.58}, "W_to_that_A": 4.0, "host_atoms_well_off_their_sites": 4, "over_the_lowest_form_eV": {"r²SCAN": 1.12}}], "lowest_form_over_the_lowest_state_of_W_here_eV": {"r²SCAN": 0.12, "PBEsol": 0.13, "RPBE": 0.12}, "main_hops": [{"hop": 1, "between_forms": ["one that isn't listed", "one that isn't listed"], "atoms_that_move_A": [["Cu", 2.26], ["Cu", 2.23], ["Cu", 1.04]], "Cu_at_the_top": {"height_A": 0.02, "neighbours_A": {"Cu": [2.29, 2.29, 2.29, 2.43, 2.48, 2.55, 2.57, 2.62], "W": [2.49]}, "next_atom_beyond_those_A": 3.07, "Voronoi_volume_A3": 11.8, "Bader_charge_e": -0.08, "moment_muB": 0.0}, "top_over_the_lowest_form_eV": {"r²SCAN": 1.47}}, {"hop": 2, "between_forms": ["D", "C"], "atoms_that_move_A": [["Cu", 2.24], ["W", 2.02], ["Cu", 1.94], ["Cu", 1.63], ["Cu", 0.85]], "W_at_the_top": {"height_A": 1.16, "neighbours_A": {"Cu": [2.47, 2.47, 2.47, 2.48, 2.49, 2.59, 2.67, 2.69, 2.78, 2.91, 2.98]}, "next_atom_beyond_those_A": 3.39, "Voronoi_volume_A3": 13.4, "Bader_charge_e": 0.6, "moment_muB": 0.0}, "top_over_its_two_ends_eV": {"r²SCAN": [0.36, 1.15]}, "top_over_the_lowest_form_eV": {"r²SCAN": 1.47}}], "lowest_route_along_[001]": {"highest_hop": 2, "migration_barrier_eV": {"r²SCAN": 1.47, "PBEsol": 1.51, "RPBE": 1.23}}, "lowest_route_along_[1-20]": {"highest_hop": 2, "migration_barrier_eV": {"r²SCAN": 1.47, "PBEsol": 1.51, "RPBE": 1.23}}}], "result": {"in the perfect crystal": {"carried_in_r²SCAN_by": "W in place of Cu, with one Cu vacancy", "activation_energy_eV": {"r²SCAN": 2.27, "PBEsol": 2.36, "RPBE": 2.11}}, "along [001]": {"carried_in_r²SCAN_by": "W in place of Cu, with one Cu vacancy", "activation_energy_eV": {"r²SCAN": 1.08, "PBEsol": 1.08, "RPBE": 0.86}}, "along [1-20]": {"carried_in_r²SCAN_by": "W in place of Cu, with one Cu vacancy", "activation_energy_eV": {"r²SCAN": 1.37, "PBEsol": 1.39, "RPBE": 1.1}}, "segregation_energy_eV_negative_if_bound": {"r²SCAN": -0.32, "PBEsol": -0.34, "RPBE": -0.16}, "easiest_top_over_the_lowest_state_in_the_perfect_crystal_eV": {"r²SCAN": 0.76, "PBEsol": 0.74, "RPBE": 0.71}, "easiest_direction_less_the_perfect_crystal_eV": {"r²SCAN": -1.19, "PBEsol": -1.28, "RPBE": -1.25}, "agreement": "The methods agree on the sign. In r²SCAN, PBEsol and RPBE the activation energy is lower along the boundary. They span 0.09 eV, or 7% of the largest.", "with_the_segregation_energy_counted": {"about": "That difference plus the segregation energy is the change in the activation energy of the flux of W, while it's dilute and in equilibrium with the perfect crystal. A strongly bound one soon fills its sites, and then gains less.", "easiest_direction_less_the_perfect_crystal_eV": {"r²SCAN": -1.51, "PBEsol": -1.62, "RPBE": -1.41}, "agreement": "The methods agree on the sign. In r²SCAN, PBEsol and RPBE that flux has a lower activation energy along the boundary. They span 0.21 eV, or 13% of the largest."}, "log10_rates": {"about": "The common logarithm of (kT/h) exp(−E/kT), per second, with that activation energy as E. The prefactor is assumed, and entropies and correlation are left out, so it may be off by a few powers of ten.", "at_100_C": {"easiest direction": {"r²SCAN": -1.7, "PBEsol": -1.7, "RPBE": 1.3, "spread": 3.0}, "perfect crystal": {"r²SCAN": -17.8, "PBEsol": -19.0, "RPBE": -15.6, "spread": 3.4}}, "at_400_C": {"easiest direction": {"r²SCAN": 5.1, "PBEsol": 5.1, "RPBE": 6.7, "spread": 1.6}, "perfect crystal": {"r²SCAN": -3.8, "PBEsol": -4.5, "RPBE": -2.7, "spread": 1.8}}}}, "structures": {"of": "W in place of Cu, with one Cu vacancy, at the boundary, relaxed in r²SCAN", "cell_A": [[10.727, 0.0, 0.0], [3.5757, 7.9954, 0.0], [0.0, 0.0, 24.6857]], "boundary_at_z_A": 12.34, "symbols": "Cu Cu Cu Cu Cu Cu Cu Cu Cu Cu Cu Cu Cu Cu Cu Cu Cu Cu Cu Cu Cu Cu Cu Cu Cu Cu Cu Cu Cu Cu Cu Cu Cu Cu Cu Cu Cu Cu Cu Cu Cu Cu Cu Cu Cu Cu Cu Cu Cu Cu Cu Cu Cu Cu Cu Cu Cu Cu Cu Cu Cu Cu Cu Cu Cu Cu Cu Cu Cu Cu Cu Cu Cu Cu Cu Cu Cu Cu Cu Cu Cu Cu Cu Cu Cu Cu Cu Cu Cu Cu Cu Cu Cu Cu Cu Cu Cu Cu Cu Cu Cu Cu Cu Cu Cu Cu Cu Cu Cu Cu Cu Cu Cu Cu Cu Cu Cu Cu Cu Cu Cu Cu Cu Cu Cu Cu Cu Cu Cu Cu Cu Cu Cu Cu Cu Cu Cu Cu Cu Cu Cu Cu Cu Cu Cu Cu Cu Cu Cu Cu Cu Cu Cu Cu Cu Cu Cu Cu Cu Cu Cu Cu Cu Cu Cu Cu Cu Cu Cu Cu Cu Cu Cu Cu Cu Cu Cu Cu W", "lowest_form_A": [[-0.89, 3.9, 0.0], [0.89, 2.36, 1.13], [2.68, 0.77, 1.67], [2.68, 0.77, 23.01], [0.89, 2.36, 23.55], [2.68, 3.9, 0.0], [4.47, 2.36, 1.13], [6.26, 0.77, 1.67], [6.26, 0.77, 23.01], [4.47, 2.36, 23.55], [0.89, 7.9, 0.0], [2.68, 6.36, 1.13], [4.47, 4.77, 1.67], [4.47, 4.77, 23.01], [2.68, 6.36, 23.55], [6.26, 3.9, 0.0], [8.04, 2.36, 1.13], [9.83, 0.77, 1.67], [9.83, 0.77, 23.01], [8.04, 2.36, 23.55], [4.47, 7.9, 0.0], [6.26, 6.36, 1.13], [8.04, 4.77, 1.67], [8.04, 4.77, 23.01], [6.26, 6.36, 23.55], [8.04, 7.9, 0.0], [9.83, 6.36, 1.13], [11.62, 4.77, 1.67], [11.62, 4.77, 23.01], [9.83, 6.36, 23.55], [-0.9, 3.19, 2.57], [0.89, 1.54, 3.4], [0.89, 3.95, 4.18], [-0.89, 2.34, 4.99], [0.89, 0.73, 5.78], [0.89, 3.11, 6.61], [2.66, 1.5, 7.39], [0.89, -0.1, 8.2], [0.88, 2.27, 9.09], [2.62, 0.69, 9.82], [0.91, 1.82, 12.95], [2.72, 0.1, 12.3], [-0.84, 3.35, 13.91], [2.63, 0.93, 14.8], [0.9, 2.52, 15.59], [0.9, 0.11, 16.45], [2.66, 1.69, 17.26], [0.89, 3.27, 18.06], [0.9, 0.86, 18.88], [-0.89, 2.45, 19.68], [0.89, 4.03, 20.5], [0.89, 1.6, 21.27], [-0.89, 3.22, 22.11], [2.68, 3.19, 2.57], [4.47, 1.54, 3.41], [4.46, 3.95, 4.17], [2.67, 2.34, 4.98], [4.46, 0.73, 5.78], [4.45, 3.12, 6.57], [6.26, 1.51, 7.38], [4.44, -0.09, 8.18], [4.44, 2.32, 8.92], [6.21, 0.66, 9.74], [2.38, 2.92, 11.06], [4.44, 1.57, 11.16], [6.19, 0.08, 12.32], [4.46, 1.74, 13.43], [2.66, 3.35, 13.94], [6.27, 0.89, 14.84], [4.45, 2.51, 15.7], [4.45, 0.11, 16.47], [6.26, 1.68, 17.26], [4.46, 3.26, 18.09], [4.46, 0.86, 18.87], [2.68, 2.45, 19.69], [4.47, 4.03, 20.51], [4.47, 1.6, 21.27], [2.68, 3.22, 22.11], [0.89, 7.19, 2.57], [2.67, 5.54, 3.41], [2.68, 7.95, 4.16], [0.89, 6.34, 4.98], [2.67, 4.72, 5.8], [2.68, 7.12, 6.57], [4.46, 5.49, 7.38], [2.64, 3.88, 8.24], [2.69, 6.31, 8.94], [4.46, 4.64, 9.77], [0.9, 7.06, 10.71], [2.74, 5.48, 11.18], [4.49, 4.08, 12.33], [2.75, 5.82, 13.43], [0.91, 7.34, 13.97], [4.46, 4.89, 14.88], [2.71, 6.55, 15.71], [2.67, 4.09, 16.45], [4.47, 5.68, 17.29], [2.69, 7.28, 18.1], [2.68, 4.85, 18.88], [0.9, 6.45, 19.7], [2.68, 8.03, 20.51], [2.68, 5.6, 21.27], [0.9, 7.22, 22.12], [6.26, 3.19, 2.57], [8.05, 1.54, 3.41], [8.05, 3.95, 4.18], [6.26, 2.35, 4.99], [8.05, 0.73, 5.8], [8.06, 3.12, 6.59], [9.85, 1.5, 7.4], [8.05, -0.1, 8.21], [8.07, 2.3, 8.96], [9.86, 0.66, 9.81], [6.25, 3.11, 10.68], [7.95, 1.44, 11.16], [9.84, 0.2, 12.28], [8.08, 1.78, 13.4], [6.25, 3.32, 14.02], [9.9, 0.92, 14.78], [8.07, 2.51, 15.69], [8.07, 0.11, 16.44], [9.86, 1.69, 17.24], [8.06, 3.27, 18.08], [8.06, 0.86, 18.86], [6.26, 2.44, 19.69], [8.05, 4.03, 20.5], [8.05, 1.6, 21.26], [6.26, 3.22, 22.11], [4.47, 7.18, 2.57], [6.26, 5.54, 3.41], [6.25, 7.94, 4.16], [4.46, 6.33, 4.98], [6.26, 4.72, 5.8], [6.24, 7.11, 6.56], [8.05, 5.5, 7.4], [6.27, 3.89, 8.2], [6.24, 6.32, 8.94], [8.07, 4.62, 9.81], [4.47, 7.17, 10.74], [6.24, 5.54, 11.18], [8.0, 4.12, 12.35], [6.24, 5.73, 13.44], [4.5, 7.4, 13.94], [8.04, 4.87, 14.88], [6.24, 6.52, 15.72], [6.25, 4.08, 16.48], [8.04, 5.68, 17.28], [6.25, 7.27, 18.1], [6.26, 4.85, 18.88], [4.47, 6.44, 19.7], [6.26, 8.03, 20.52], [6.26, 5.6, 21.27], [4.47, 7.22, 22.12], [8.05, 7.19, 2.57], [9.83, 5.54, 3.41], [9.84, 7.95, 4.17], [8.05, 6.34, 4.99], [9.84, 4.72, 5.82], [9.83, 7.13, 6.58], [11.62, 5.51, 7.4], [9.86, 3.87, 8.27], [9.83, 6.31, 8.94], [11.62, 4.65, 9.83], [8.02, 7.12, 10.65], [9.79, 5.52, 11.2], [11.65, 4.41, 12.45], [9.79, 5.79, 13.47], [8.01, 7.33, 14.05], [11.64, 4.95, 14.9], [9.83, 6.53, 15.74], [9.85, 4.09, 16.44], [11.63, 5.69, 17.29], [9.84, 7.28, 18.1], [9.84, 4.86, 18.87], [8.05, 6.45, 19.69], [9.84, 8.03, 20.51], [9.83, 5.6, 21.27], [8.05, 7.22, 22.12], [-0.71, 2.92, 11.09]], "top_of_the_easiest_route_A": [[-0.89, 3.9, 0.0], [0.89, 2.36, 1.13], [2.68, 0.77, 1.67], [2.68, 0.77, 23.01], [0.89, 2.36, 23.55], [2.68, 3.9, 0.0], [4.47, 2.36, 1.13], [6.26, 0.77, 1.67], [6.26, 0.77, 23.01], [4.47, 2.36, 23.55], [0.89, 7.9, 0.0], [2.68, 6.36, 1.13], [4.47, 4.77, 1.67], [4.47, 4.77, 23.01], [2.68, 6.36, 23.55], [6.26, 3.9, 0.0], [8.04, 2.36, 1.13], [9.83, 0.77, 1.67], [9.83, 0.77, 23.01], [8.04, 2.36, 23.55], [4.47, 7.9, 0.0], [6.26, 6.36, 1.13], [8.04, 4.77, 1.67], [8.04, 4.77, 23.01], [6.26, 6.36, 23.55], [8.04, 7.9, 0.0], [9.83, 6.36, 1.13], [11.62, 4.77, 1.67], [11.62, 4.77, 23.01], [9.83, 6.36, 23.55], [-0.9, 3.19, 2.56], [0.9, 1.55, 3.41], [0.89, 3.96, 4.14], [-0.91, 2.35, 4.97], [0.9, 0.75, 5.78], [0.88, 3.15, 6.52], [2.72, 1.52, 7.38], [0.86, -0.04, 8.16], [0.88, 2.37, 8.83], [2.58, 0.8, 9.8], [2.58, 0.16, 12.3], [0.94, 1.61, 13.55], [-0.85, 3.29, 13.72], [2.74, 0.79, 14.91], [0.88, 2.48, 15.76], [0.9, 0.04, 16.48], [2.69, 1.63, 17.29], [0.89, 3.23, 18.12], [0.9, 0.81, 18.89], [-0.89, 2.41, 19.71], [0.89, 4.01, 20.52], [0.9, 1.58, 21.27], [-0.89, 3.21, 22.12], [2.68, 3.2, 2.57], [4.47, 1.55, 3.41], [4.47, 3.97, 4.16], [2.69, 2.36, 4.98], [4.49, 0.74, 5.82], [4.48, 3.15, 6.56], [6.26, 1.53, 7.4], [4.53, -0.07, 8.34], [4.5, 2.35, 8.95], [6.4, 0.71, 9.88], [2.78, 3.14, 10.69], [4.47, 1.39, 11.15], [6.35, 0.34, 12.38], [4.45, 1.72, 13.42], [2.68, 3.26, 14.07], [6.24, 0.85, 14.89], [4.47, 2.47, 15.74], [4.5, 0.02, 16.47], [6.26, 1.65, 17.3], [4.47, 3.24, 18.11], [4.48, 0.82, 18.88], [2.68, 2.42, 19.7], [4.47, 4.01, 20.52], [4.47, 1.58, 21.27], [2.68, 3.21, 22.12], [0.89, 7.19, 2.57], [2.68, 5.56, 3.41], [2.67, 7.96, 4.16], [0.88, 6.35, 4.99], [2.67, 4.75, 5.78], [2.66, 7.14, 6.56], [4.47, 5.56, 7.36], [2.71, 3.92, 8.15], [2.67, 6.32, 8.92], [4.5, 4.74, 9.74], [0.79, 7.04, 10.94], [2.79, 5.62, 11.21], [4.47, 4.1, 12.37], [2.71, 5.7, 13.49], [0.86, 7.25, 13.96], [4.47, 4.83, 14.92], [2.66, 6.46, 15.74], [2.66, 4.05, 16.49], [4.47, 5.64, 17.3], [2.67, 7.22, 18.11], [2.67, 4.82, 18.89], [0.89, 6.41, 19.7], [2.68, 8.0, 20.52], [2.68, 5.58, 21.27], [0.89, 7.21, 22.12], [6.26, 3.2, 2.56], [8.04, 1.55, 3.41], [8.04, 3.96, 4.16], [6.26, 2.36, 4.98], [8.02, 0.74, 5.79], [8.04, 3.16, 6.56], [9.78, 1.54, 7.36], [7.99, -0.12, 8.2], [8.02, 2.38, 8.93], [9.73, 0.63, 9.72], [6.21, 3.12, 10.72], [8.4, 1.9, 11.23], [9.83, 0.06, 12.37], [8.05, 1.71, 13.48], [6.24, 3.27, 14.05], [9.81, 0.84, 14.9], [8.06, 2.49, 15.73], [8.02, 0.04, 16.46], [9.83, 1.63, 17.3], [8.05, 3.23, 18.12], [8.04, 0.82, 18.89], [6.26, 2.42, 19.71], [8.05, 4.01, 20.52], [8.04, 1.58, 21.28], [6.26, 3.22, 22.12], [4.47, 7.2, 2.57], [6.26, 5.56, 3.4], [6.27, 7.96, 4.17], [4.47, 6.37, 4.97], [6.27, 4.76, 5.78], [6.28, 7.15, 6.58], [8.06, 5.55, 7.42], [6.24, 3.95, 8.17], [6.24, 6.43, 8.95], [7.92, 4.76, 9.78], [4.43, 7.28, 10.65], [6.16, 5.66, 11.21], [7.84, 4.18, 12.36], [6.24, 5.7, 13.48], [4.47, 7.25, 14.07], [8.14, 4.83, 14.78], [6.3, 6.45, 15.74], [6.29, 4.05, 16.48], [8.08, 5.62, 17.26], [6.28, 7.23, 18.1], [6.27, 4.82, 18.88], [4.47, 6.42, 19.7], [6.26, 8.01, 20.52], [6.26, 5.59, 21.27], [4.47, 7.21, 22.12], [8.05, 7.2, 2.57], [9.83, 5.55, 3.41], [9.83, 7.95, 4.18], [8.05, 6.35, 4.98], [9.82, 4.74, 5.8], [9.81, 7.12, 6.62], [11.59, 5.51, 7.41], [9.81, 3.95, 8.26], [9.85, 6.27, 9.18], [11.73, 4.68, 9.81], [8.31, 6.89, 11.11], [9.8, 3.98, 10.98], [11.83, 4.19, 12.36], [9.87, 5.74, 12.92], [8.1, 7.26, 13.86], [11.55, 4.84, 14.81], [9.82, 6.44, 15.58], [9.83, 4.03, 16.45], [11.59, 5.62, 17.26], [9.84, 7.22, 18.07], [9.83, 4.81, 18.89], [8.06, 6.42, 19.69], [9.83, 8.01, 20.5], [9.83, 5.58, 21.27], [8.05, 7.21, 22.12], [0.57, 1.91, 11.22]]}, "notes_on_the_results": {"doubts": ["For W as an interstitial, or on a site beside an interstitial Cu atom, at the boundary: its highest hop along [001] moves 5 atoms at once, by 8.7 Å in all, in a cell only 8.8 Å wide, so its barrier may depend on that width.", "For W as an interstitial, or on a site beside an interstitial Cu atom, at the boundary: its highest hop along [1-20] moves 5 atoms at once, by 8.7 Å in all, in a cell only 8.8 Å wide, so its barrier may depend on that width."]}, "run_times": ["search for forms and paths on the learned potential PET-MAD, 24 runs (107 to 181 atoms): 1 to 2,587 s each on 8 vCPUs (AMD EPYC 9755, Intel Xeon).", "search for forms and paths on the learned potential PET-MAD, 3 runs (179 to 181 atoms): 63 to 9,032 s each on 16 vCPUs (AMD EPYC 9755, Intel Xeon 6975P-C).", "force constants on the learned potential PET-MAD, from which DFT's optimiser starts, 26 runs (179 to 181 atoms): 60 to 322 s each on 8 vCPUs (AMD EPYC 9755).", "r²SCAN relaxations of forms, paths and saddles in the DFT code, 32 runs (179 to 181 atoms): 13 to 172 s each on one H100.", "r²SCAN single point, with a search for lower electronic states, in the DFT code, 27 runs (107 to 181 atoms): 29 to 118 s each on one H100.", "PBEsol stresses of the perfect crystal, for its lattice, in the DFT code (1 atoms): 4 s on 16 vCPUs (AMD EPYC).", "PBEsol single point, with a search for lower electronic states, in the DFT code, 14 runs (107 to 181 atoms): 20 to 45 s each on one H100.", "RPBE stresses of the perfect crystal, for its lattice, in the DFT code (1 atoms): 5 s on 16 vCPUs (AMD EPYC).", "RPBE single point, with a search for lower electronic states, in the DFT code, 14 runs (107 to 181 atoms): 22 to 56 s each on one H100.", "r²SCAN single point, with a search for lower electronic states, in the DFT code, 2 runs (108 to 180 atoms): 371 to 819 s each on 16 vCPUs (AMD EPYC).", "PBEsol single point, with a search for lower electronic states, in the DFT code (180 atoms): 609 s on 16 vCPUs (AMD EPYC).", "RPBE single point, with a search for lower electronic states, in the DFT code (180 atoms): 500 s on 16 vCPUs (AMD EPYC).", "r²SCAN relaxations of forms, paths and saddles in the DFT code, 6 runs (107 to 108 atoms): 463 to 1,531 s each on 8 vCPUs (AMD EPYC 9755).", "PBEsol single point, with a search for lower electronic states, in the DFT code (108 atoms): 311 s on 8 vCPUs (AMD EPYC).", "RPBE single point, with a search for lower electronic states, in the DFT code (108 atoms): 339 s on 8 vCPUs (AMD EPYC)."]}